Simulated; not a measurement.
{"fragment": "Al(C2H5)3", "formula": "AlC6H15", "covered_by": "dmbd*, 3 in the cell, or 1.9 a nm²", "abbreviations": {"dmbd": "2,3-dimethylbutadiene, C6H10"}, "face": "RuAl(100)", "about": "Part of a network of reactions for the thermal atomic layer deposition of RuAl on itself. The slab was cut from the crystal at rev-vdW-DF2's lattice (a = 2.993 Å), and is 8.8 Å thick, with its lowest 57% of atoms held and Al outermost. In rev-vdW-DF2 it had the lowest surface energy of 8 endings of 5 low-index faces that aren't polar, each in its smallest cell, at chemical potentials midway between those of the film's equilibria with its two neighbouring solids. In rev-vdW-DF2's tests of this slab with Cl, CO and an adatom, a finer k-mesh than the energies' moved an energy of adsorption by up to 0.02 eV (0.9%), a wider cell (where the site was the same) by 0.02 eV (0.9%), and more held layers by 0.02 eV (1.2%), where the percentages are of those energies' mean size.", "method": "Plane-wave PAW DFT in our DFT code. rev-vdW-DF2 made the structures and vibrations, from starts that learned potentials proposed, and r²SCAN+rVV10, optB88-vdW and RPBE are single points on those structures. optB88-vdW is close kin to rev-vdW-DF2, so their agreement shows little. RPBE has no dispersion, so it binds large fragments too weakly, to the slab and to each other. A star marks what is adsorbed. Energies are electronic, with no zero-point energy unless they say so. PET-MAD ran with D3 dispersion. The slab is Al72Ru54, with its lowest 72 atoms held, in a cell of 1.61 nm² by 30 Å, with a dipole correction. Its k-mesh is 2×2 shifted for structures and 3×3 for energies, which are extrapolated from a Gaussian smearing of 0.2 eV. Each energy had a search for lower electronic states. rev-vdW-DF2's also tested for a magnet, and the other methods have spin only where it found one. In a bond or a structure the slab's atoms are marked (s) and the layer's (l), and z is from the slab's highest atom under the layer alone. Atoms count as bonded within 1.22 times the sum of their covalent radii plus 0.1 Å, and hollows of different stacking aren't told apart. Wavenumbers are with the slab held still, so by the reduced mass the stretch of a bond to one of its atoms is too low, by up to about half where that atom is much the lighter. The layer is held still too, so the stretch of a heavy atom's bond to one of its light atoms can be several times too low. The layer's copies are spectators, and whatever the equation names is added to them. Every structure has that same count, which stay whole on the slab but are arranged anew, and its energy is taken against the layer alone, as its own search arranged it, which needn't be the lowest way. What is added can squeeze the spectators into the rest of a small cell, which can cost more than on a wide face at this coverage. Only a metal atom that is added, bare or in a complex, may bond to spectators, and not if one of its ligands is their like. Any other bond to one counts as another species, and so as another step. Whether such a layer would form, or last at a process's temperature, isn't tested here.", "the_layer_alone_in_rev-vdW-DF2": {"copies_by_their_bonds": {"C to 1 Al (×3)": 2, "C to 1 Al (×2)": 1}}, "known_errors": ["Against 9 binding energies of H, O and small molecules on Ru, Rh and Ir, derived from measurements, the mean absolute error was 0.33 eV (29% of the mean size) in rev-vdW-DF2, 0.49 (43%) in r²SCAN+rVV10, 0.33 (29%) in optB88-vdW and 0.29 (25%) in RPBE. In rev-vdW-DF2, all of them were too strong. RPBE's error is mostly that of NH₃ and two alkanes, which it binds too weakly or not at all. In rev-vdW-DF2, 7 differences between them of over 0.2 eV (0.61 on average) were 25% off, and 100% had the right sign. So rev-vdW-DF2 missed our pass mark (0.2 eV and 25%, with differences under 50% off and 85% right in sign). Trends between faces are barely tested. No measured case had a halogen, a precursor or a large ligand, or was on Mo or a compound.", "In all 26 whole reactions that were checked against tabulated enthalpies (of metal halides, carbonyls and RuO₄), all four methods put the way from the gaseous precursor to the film too far uphill, by a mean 1.6 to 1.9 eV a molecule (47% to 57% of the mean size). Their spread doesn't show this error, and how it's shared among the steps is unknown.", "That check is of clean faces. Among spectators only two values were checked, water's binding among O on Ru and CO's barrier to burning among O on Rh (with 0.44 of a layer, against the measured 0.5), and the mean absolute error was 0.18 eV (20% of the mean size) in rev-vdW-DF2, 0.33 (37%) in r²SCAN+rVV10, 0.18 (21%) in optB88-vdW and 0.27 (30%) in RPBE. These are too few for a pass.", "A lower arrangement may exist. A fragment that is no step's reactant has seldom had such a start.", "Of 161 random states and tops on covered faces, a search twice as long from another seed found one lower by over 0.1 eV for 29 (18%), by 1.12 eV at most, and only a higher one for 25. It found one for 1 of the 2 that had none.", "In 14 random cases with no spin in the narrower cells, VASP's r²SCAN+rVV10 gave the saddles' heights over their two ends within 0.008 eV of this program's on average (1.0% of their mean size), and 0.04 eV at worst."], "search": "The learned potential PET-MAD relaxed 56 starts, and then 32 changes to the lowest. The starts brought the free molecule down onto the layer or into a hole in it, or took its poses from the clean face, so a lower form may lie behind a barrier. Another learned potential relaxed the lowest again. DFT relaxed 3 of the proposed structures.", "reaction": "Al(C2H5)3(g) → Al(C2H5)3*", "its_energy_eV": {"covered": {"rev-vdW-DF2": -0.96, "r²SCAN+rVV10": -1.2, "optB88-vdW": -1.05, "RPBE": 1.28, "range": "2.48 eV, 221% of their mean size (0.24 eV without RPBE)", "signs": "differ, but only by RPBE's"}, "clean": {"rev-vdW-DF2": -1.69, "r²SCAN+rVV10": -1.89, "optB88-vdW": -1.69, "RPBE": -0.3}}, "rise_from_the_clean_face_eV": {"rev-vdW-DF2": 0.73, "r²SCAN+rVV10": 0.7, "optB88-vdW": 0.64, "RPBE": 1.58, "range": "0.94 eV, 103% of their mean size (0.09 eV without RPBE)", "signs": "agree"}, "entrance": "PET-MAD pressed the molecule through the layer onto the slab and lifted it off in several ways, and DFT relaxed only the highest point of the lowest one or two, with the height of its centre held and springs that keep its bonds from stretching far, which can raise it. A point whose layer then moved by over 0.8 Å is passed over, so the easiest way in may be lower. It lay 2.4 Å from the slab, and at -0.36 eV against the free molecule in rev-vdW-DF2. So no clear barrier over the gas was seen, but the potential may hide one further in. The layer moved by up to 0.5 Å in that relaxation, so a point further in may lie higher.", "in_rev-vdW-DF2": {"bonded": "Al to 4 Al and 1 Ru; C to 1 Al (×2)", "bonded_on_the_clean_face": "Al to 4 Al and 1 Ru; C to 1 Al (×2)", "bonds_to_the_slab_Å": {"Al1–Al(s)": [2.64, 2.68, 3.05, 3.12], "Al1–Ru(s)": [2.81], "C2–Al(s)": [2.47], "C9–Al(s)": [2.21]}, "own_bonds_Å": {"Al1–C2": 2.1, "C2–C5": 1.55, "Al1–C9": 2.17, "C9–C12": 1.53, "Al1–C16": 2.03, "C16–C19": 1.54}, "bader_charge_e": -0.41, "bader_charges_e": {"Al1": 1.99, "C2": -0.75, "C5": 0.03, "C9": -0.84, "C12": 0.02, "C16": -0.65, "C19": 0.02}, "work_function_eV": {"the_layer_alone": 3.53, "with_it": 3.48}, "wavenumbers_cm-1": "86 97 104 117 129 137 142 154 171 183 198 201 234 246 270 277 290 316 418 451 482 531 593 607 906 909 921 937 941 955 959 975 1003 1169 1174 1188 1219 1227 1249 1350 1355 1358 1385 1388 1408 1432 1441 1441 1445 1450 1455 2870 2901 2911 2915 2918 2923 2941 2954 2962 2967 2976 2986 2988 3008 3020", "to_the_nearest_spectators_Å": ["H10–H(l) 1.99", "H17–H(l) 2.01", "Al1–H(l) 2.81"], "structure_Å": "Al1 0.00 0.00 1.57; C2 -1.98 0.14 2.25; H3 -2.79 -0.54 1.92; H4 -2.35 1.16 2.02; C5 -1.92 0.00 3.79; H6 -2.90 0.22 4.25; H7 -1.20 0.70 4.24; H8 -1.63 -1.01 4.11; C9 0.48 2.05 2.12; H10 1.49 2.45 1.94; H11 0.71 1.38 2.97; C12 -0.42 3.15 2.67; H13 -0.07 3.51 3.66; H14 -1.47 2.83 2.78; H15 -0.41 4.02 2.00; C16 1.05 -1.13 2.89; H17 1.74 -1.81 2.35; H18 0.32 -1.81 3.34; C19 1.80 -0.45 4.04; H20 2.57 0.27 3.71; H21 2.33 -1.19 4.67; H22 1.11 0.09 4.71; Ru(s) 0.21 -0.18 -1.23; Al(s) 0.25 -2.41 -0.29; Al(s) 0.29 2.03 -0.08; Al(s) -2.01 -0.23 -0.18; Al(s) 2.45 -0.19 -0.36; H(l) 2.81 3.79 2.58; H(l) 3.51 -0.95 1.91; H(l) -1.18 -2.48 2.18"}, "notes": ["Some of the clean face's values are from a cell of another width."], "run_times": ["a search for a fragment's layers with the learned potential PET-MAD (270 atoms): 7,916 s on 16 vCPUs (AMD EPYC).", "anneals by molecular dynamics, and relaxations with a learned potential, and not DFT (174 atoms): 69 s on one shared H100.", "relaxations with a learned potential, and not DFT, 2 runs (174 to 196 atoms): 2 s each on one shared H100.", "rev-vdW-DF2 relaxation of a slab in our DFT code, 7 runs (174 to 196 atoms): 289 to 727 s each on 16 vCPUs (AMD EPYC, Intel Xeon).", "rev-vdW-DF2 single point on a slab in our DFT code, with a search for lower electronic states, 6 runs (174 to 196 atoms): 78 to 664 s each on 16 vCPUs (AMD EPYC, Intel Xeon).", "a search for a fragment's poses with the learned potential PET-MAD (148 atoms): 2,093 s on 16 vCPUs (AMD EPYC).", "a search for a fragment's poses among spectators with the learned potential PET-MAD (196 atoms): 3,006 s on 16 vCPUs (AMD EPYC).", "r²SCAN+rVV10 single point on a slab in our DFT code, with a search for lower electronic states, 4 runs (174 to 196 atoms): 264 to 1,248 s each on 16 vCPUs (AMD EPYC, Intel Xeon).", "optB88-vdW single point on a slab in our DFT code, with a search for lower electronic states, 4 runs (174 to 196 atoms): 127 to 307 s each on 16 vCPUs (AMD EPYC, Intel Xeon).", "RPBE single point on a slab in our DFT code, with a search for lower electronic states, 4 runs (174 to 196 atoms): 87 to 162 s each on 16 vCPUs (AMD EPYC, Intel Xeon).", "rev-vdW-DF2 force constants of an adsorbate by finite differences in our DFT code, 4 runs (196 atoms): 874 to 1,343 s each on 16 vCPUs (AMD EPYC).", "rev-vdW-DF2 relaxation with a molecule's height held in our DFT code, with the learned potential PET-MAD choosing the steps, 2 runs (196 atoms): 154 to 215 s each on 16 vCPUs (AMD EPYC).", "a run of our DFT code that needed more memory (196 atoms): 259 s on 16 vCPUs (AMD EPYC).", "rev-vdW-DF2 single point on a slab in our DFT code, with a search for lower electronic states (196 atoms): 187 s on 32 vCPUs (AMD EPYC)."]}